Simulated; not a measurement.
{"formula": "Sr4Ca", "space_group": "C2/m", "property": "relaxed structure and formation energy", "method": {"name": "r²SCAN", "program": "dft", "known_error": "On alloys and other crystals with few anions or none in our tests, it missed measured formation enthalpies by 0.05 eV per atom and volumes by 1.5% on average. Its competing phases and elements may have used any of our builds. Put on one zero, their energies agreed within 0.13 meV per atom in nine of ten, but about one magnetic run in fifty ended in another state."}, "notes": ["A learned potential took the relaxation's first steps, and DFT finished it. No distortion of lower symmetry was looked for, except any that an order of spins or orbitals brings, so the crystal may be unstable against one.", "A label such as Sr1 counts that element's sites, in the structure's order."], "caution": "Some of these results are doubtful; see the notes after them.", "structure": {"cell": {"a": 14.112, "b": 4.268, "c": 10.412, "beta": 120}, "sites": [["Sr", "4i", 0.2058, 0, 0.8041], ["Sr", "4i", 0.4037, 0, 0.6077], ["Ca", "2a", 0, 0, 0]], "relaxed_in": "r²SCAN", "before_relaxation": {"source": "a calculated one from the Alexandria database", "space_group": "C2/m", "cell": {"a": 13.9, "b": 4.227, "c": 10.24, "beta": 120.21}, "sites": [["Sr", "4i", 0.206, 0, 0.8043], ["Sr", "4i", 0.4038, 0, 0.6084], ["Ca", "2a", 0, 0, 0]]}}, "values": {"formation_energy_eV_per_atom": null, "cohesive_energy_eV_per_atom": 1.87, "band_gap_eV": 0.0, "states_at_fermi_level_per_eV_per_atom": 0.41, "unenhanced_sommerfeld_coefficient_mJ_per_K2_per_mol_of_atoms": 0.97, "density_g_per_cm3": 2.39, "volume_Å3_per_atom": 54.3, "magnetic_order": "ferrimagnetic", "kind_of_order_is_decided_in_this_method": true, "net_moment_μB_per_formula_unit": 0.07, "dimensions_of_bonding": 3, "is_polar": false, "nearest_neighbours_Å": {"Sr–Ca": 4.18}, "neighbours": {"Sr1": "3 Ca (2 at 4.18 and 1 at 4.30 Å) and 9 Sr at 4.20 to 4.32 Å [cuboctahedron]", "Sr2": "2 Ca at 4.19 Å and 10 Sr at 4.21 to 4.32 Å [cuboctahedron]", "Ca": "10 Sr (4 at 4.18, 4 at 4.19 and 2 at 4.30 Å) and 2 Ca at 4.27 Å [cuboctahedron]"}, "energy_above_hull_meV_per_atom": null}, "notes_on_the_results": {"notes": ["The energy above the hull has no value, since the competing phases weren't searched for spins that no one atom holds, which could lower them too. Nor were the elements, so the formation energy, which such spins could change by much of its size, has no value either.", "The states at the Fermi level are averaged over about 0.1 eV. Its bands overlap so little that this average may be what gives it most of them, so they and the Sommerfeld coefficient are only rough.", "The spin density's absolute value adds up to 2.87 μB per formula unit, and the moments within atomic spheres, without their signs, to 0.09. Before it's relaxed, this state lies 37 meV per atom below the one without spin. DFT often gives a metal weak moments that the real one lacks, so this one's may not be real.", "Any gap is under 0.05 eV, as the valence and conduction bands touch or nearly do."]}, "run_times": {"relaxation_and_ground_state": ["The learned potential PET-MAD, first guess at the structure, which DFT may not use (5 atoms): 15 s on 4 vCPUs (AMD EPYC).", "r²SCAN single point, 3 runs (5 atoms): from 8 s (144 k-points, light settings) to 37 s (144 k-points, spin-polarised, light settings) on 4 vCPUs (AMD EPYC), summing to 62 s.", "r²SCAN relaxation, 4 runs (5 atoms): from 38 s (375 k-points, 16 steps) to 1.7 min (144 k-points, spin-polarised, 12 steps) on 16 vCPUs (AMD EPYC), summing to 4.8 min.", "r²SCAN single point, 23 runs: from 8 s (5 atoms, 80 k-points, light settings) to 4.0 min (5 atoms, 400 k-points, spin-polarised) on 4 vCPUs (Intel Xeon), summing to 22 min.", "r²SCAN relaxation (5 atoms, 400 k-points, spin-polarised, 6 steps): 9.8 min on 4 vCPUs (Intel Xeon).", "r²SCAN single point with band energies, 3 runs (5 atoms, 400 k-points, spin-polarised): from 7.8 min (bands at 78 k-points) to 14 min (bands at 241 k-points) on 4 vCPUs (Intel Xeon), summing to 31 min.", "Together these used 5.5 vCPU-hours."]}}